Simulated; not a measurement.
{"formula": "MgGaSn4", "space_group": "P2_1/c", "property": "band gap", "method": {"name": "HSE06, without phonons or spin–orbit coupling", "program": "dft", "known_error": "In our tests HSE06 closed several narrow gaps, of up to 0.3 eV, and an optical one of 0.75 eV. A zero can also be false where the real crystal has a lower symmetry."}, "notes": ["The remaining notes are on the crystal's structure and ground state.", "r²SCAN puts grey tin, the reference for Sn, about 0.1 eV per atom too far below white tin, the metal (against the real difference in Mehl et al., arXiv:2010.07168). So a metal's formation energy can be about 0.1 eV too high for each Sn atom, as our fit to measured intermetallics also finds, with a wide scatter. That changes its energy above the hull only where elemental Sn is a competing phase."], "caution": "The crystal's structure or ground state is in some doubt; see the notes after the results.", "values": {"band_gap_eV": 0.0, "band_gap_with_spin_orbit_eV": null}, "structure": {"cell": {"a": 6.497, "b": 8.579, "c": 5.879, "beta": 112.27}, "sites": [["Mg", "2a", 0, 0, 0], ["Ga", "2b", 0.5, 0, 0], ["Sn", "4e", 0.1106, 0.1555, 0.578], ["Sn", "4e", 0.4011, 0.6642, -0.1228]], "relaxed_in": "r²SCAN", "starting_structure": "a calculated one from the Alexandria database"}, "ground_state": {"method": "r²SCAN", "program": "dft", "energy_above_hull_meV_per_atom": 207, "band_gap_eV": 0.0, "band_gap_with_spin_orbit_eV": 0.0, "magnetic_order": "none"}, "notes_on_the_results": {"notes": ["HSE06 with spin–orbit coupling wasn't run, since so plain a metal would have no gap with it either.", "The remaining notes are on the crystal's structure and ground state.", "The crystal's relaxation moved far from the starting structure."]}, "run_times": {"this_property": ["HSE06 single point with band energies (12 atoms, 60 k-points, bands at 15 k-points): 40 s on 16 vCPUs (Intel Xeon)."]}}